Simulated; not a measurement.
{"layers_of": "NH3", "formula": "H3N", "series": "Only the coverage changes.", "face": "Ti₅Si₃(0001)", "about": "Part of a network of reactions for the thermal atomic layer deposition of Ti5Si3 on itself. The slab was cut from the crystal at rev-vdW-DF2's lattice (a = 7.444, c = 5.105 Å), and is 7.7 Å thick, with its lowest 53% of atoms held and Si and Ti outermost. In rev-vdW-DF2 it had the lowest surface energy of 13 endings of 3 low-index faces that aren't polar, each in its smallest cell, at chemical potentials midway between those of the film's equilibria with its two neighbouring solids. It's a magnet in rev-vdW-DF2, with up to 0.3 μB on an atom, and the learned potentials that proposed its structures take no spin. In rev-vdW-DF2's tests of this slab with Cl, CO and an adatom, a finer k-mesh than the energies' moved an energy of adsorption by up to 0.005 eV (0.2%), and more held layers by 0.08 eV (3.8%), where the percentages are of those energies' mean size. The moments lie in the slab's held underside, and the calculated crystal has none. They vary by a few μB a cell with the method and the k-mesh, at little cost in energy. r²SCAN+rVV10 would make the clean slab a stronger magnet, and 10 meV an atom lower than without spin, but that state isn't used.", "method": "Plane-wave PAW DFT in our DFT code. rev-vdW-DF2 made the structures and vibrations, from starts that learned potentials proposed, and r²SCAN+rVV10, optB88-vdW and RPBE are single points on those structures. optB88-vdW is close kin to rev-vdW-DF2, so their agreement shows little. RPBE has no dispersion, so it binds large fragments too weakly, to the slab and to each other. A star marks what is adsorbed. Energies are electronic, with no zero-point energy unless they say so. PET-MAD ran with D3 dispersion. The slab is Ti54Si36, with its lowest 48 atoms held, in a cell of 1.44 nm² by 25 Å, with a dipole correction. Its k-mesh is 2×2 shifted for structures and 3×3 shifted for energies, which are extrapolated from a Gaussian smearing of 0.2 eV. Each energy had a search for lower electronic states. rev-vdW-DF2's also tested for a magnet, and the other methods have spin only where it found one. Each layer is the lowest that was found with every copy whole and touching the slab, and with no atom of the slab over about 1.8 Å from its site. It has to repeat with the cell, so an order that doesn't fit is missed. Copies may not come within bonding distance, of about 1.25 single bonds, except by metal, Si or B atoms, or as bare P. Nothing here tests a layer against breaking up, or against a compound of the film.", "known_errors": ["Against 9 binding energies of H, O and small molecules on Ru, Rh and Ir, derived from measurements, the mean absolute error was 0.33 eV (29% of the mean size) in rev-vdW-DF2, 0.49 (43%) in r²SCAN+rVV10, 0.33 (29%) in optB88-vdW and 0.29 (25%) in RPBE. In rev-vdW-DF2, all of them were too strong. RPBE's error is mostly that of NH₃ and two alkanes, which it binds too weakly or not at all. In rev-vdW-DF2, 7 differences between them of over 0.2 eV (0.61 on average) were 25% off, and 100% had the right sign. So rev-vdW-DF2 missed our pass mark (0.2 eV and 25%, with differences under 50% off and 85% right in sign). Trends between faces are barely tested. No measured case had a halogen, a precursor or a large ligand, or was on Mo or a compound.", "Against the 7 densest layers seen in vacuum on Ru and Rh, the mean absolute error was 0.10 of a layer (17% of the mean size) in rev-vdW-DF2, 0.14 (23%) in r²SCAN+rVV10, 0.10 (17%) in optB88-vdW and 0.08 (14%) in RPBE. Ours end where one more molecule binds by under 30 kT, partly at assumed temperatures, and Cl's and Br's were 56% and 31% too dense in rev-vdW-DF2, though slow sticking may limit the measured ones. Against 2 measured falls of binding with coverage on Ru, the mean absolute error was 0.18 eV (41% of the mean size) in rev-vdW-DF2, 0.15 (34%) in r²SCAN+rVV10, 0.18 (40%) in optB88-vdW and 0.07 (16%) in RPBE. So rev-vdW-DF2 met our pass mark (20% in the layers, and 0.2 eV and 50% in the falls). No measured case was of a large ligand, or on Mo or a compound.", "For 42 random fragments and faces, a search twice as long from another seed differed by 0.010 eV a copy on average over 216 counts (4% of their mean change with coverage), and 0.24 at worst, where no atom of the slab had moved by over 0.8 Å. Where one had, it was 0.037 eV a copy on average over 69 counts (11% of their mean change with coverage), and 0.23 at worst.", "In 54 random cases with no spin in the narrower cells, VASP's r²SCAN+rVV10 gave the changes in a copy's mean energy with coverage within 0.011 eV of this program's on average (2.4% of their mean size), and 0.05 eV at worst."], "search": "At each count the learned potential PET-MAD began 80 to 96 relaxations, of ordered and random arrangements and of changes to the lowest. Another learned potential also ranked the lowest, with short anneals. DFT relaxed up to 4 of each count, and a lower one may exist.", "reaction": "NH3(g) → NH3*", "how_to_read": "A further copy's energy is the mean for those added since the row before. Structures have z from the clean slab's highest atom, and leave out H. Distances between copies leave out H. Only the last listed copy vibrates, with everything else still, and it needn't be a typical one.", "clean_face_in_rev-vdW-DF2": {"sides_Å": [[12.89, 0.0], [-6.45, 11.17]], "repeats_of_its_smallest_cell": 3, "work_function_eV": 4.54, "highest_atoms_Å": "Ti 4.30 7.44 -1.13; Ti 4.30 0.00 -1.13; Ti -2.15 3.72 -1.13; Ti 2.15 3.72 -1.13; Ti -4.30 7.44 -1.14; Ti 8.60 0.00 -1.13; Ti 0.00 5.57 -0.20; Ti 6.45 9.29 -0.20; Ti 6.45 1.84 -0.20; Ti 4.82 4.66 -0.20; Ti -1.62 8.38 -0.20; Ti 11.27 0.94 -0.21; Ti 1.63 8.38 -0.20; Ti 1.63 0.94 -0.20; Ti 8.08 4.66 -0.20; Si 0.00 2.87 0.00; Si 6.45 6.60 0.00; Si 0.00 10.32 0.00; Si 2.49 6.01 0.00; Si -3.96 9.73 0.00; Si 8.94 2.28 0.00; Si 3.96 9.73 0.00; Si 3.96 2.28 0.00; Si -2.49 6.01 0.00"}, "layers": [{"copies": 1, "per_nm²": 0.7, "each_further_copy_eV": {"rev-vdW-DF2": -1.27, "r²SCAN+rVV10": -1.37, "optB88-vdW": -1.26, "RPBE": -0.83, "range": "0.54 eV, 46% of their mean size (0.11 eV without RPBE)", "signs": "agree"}, "in_rev-vdW-DF2": {"copies_by_their_bonds": {"N to 1 Ti": 1}, "bonds_to_the_slab_Å": {"N–Ti": "2.24"}, "mean_bader_charge_e": 0.05, "work_function_eV": 3.94, "moment_of_the_cell_μB": {"clean": 2.07, "with_it": 1.51}, "largest_move_of_a_slab_atom_Å": 0.2, "the_last_copy's_wavenumbers_cm-1": "107 111 161 313 509 532 1147 1580 1585 3336 3446 3455", "structure_Å": "N 6.45 8.98 2.22"}}, {"copies": 4, "per_nm²": 2.8, "each_further_copy_eV": {"rev-vdW-DF2": -1.06, "r²SCAN+rVV10": -1.15, "optB88-vdW": -1.06, "RPBE": -0.61, "range": "0.54 eV, 56% of their mean size (0.09 eV without RPBE)", "signs": "agree"}, "mean_of_all_copies_eV": {"rev-vdW-DF2": -1.11, "r²SCAN+rVV10": -1.2, "optB88-vdW": -1.11, "RPBE": -0.67}, "in_rev-vdW-DF2": {"copies_by_their_bonds": {"N to 1 Ti": 4}, "bonds_to_the_slab_Å": {"N–Ti": "2.25 to 2.26"}, "to_the_nearest_other_copy_Å": "3.92 to 4.65", "mean_bader_charge_e": 0.0, "work_function_eV": 2.65, "moment_of_the_cell_μB": {"clean": 2.07, "with_it": 1.12}, "largest_move_of_a_slab_atom_Å": 0.17, "the_last_copy's_wavenumbers_cm-1": "102 114 169 307 488 520 1088 1567 1577 3327 3449 3456", "structure_Å": "N 4.53 4.81 2.18; N 1.86 8.61 2.19; N 8.46 4.83 2.17; N 1.87 1.03 2.20"}}, {"copies": 6, "per_nm²": 4.2, "each_further_copy_eV": {"rev-vdW-DF2": -0.86, "r²SCAN+rVV10": -0.9, "optB88-vdW": -0.87, "RPBE": -0.4, "range": "0.50 eV, 66% of their mean size (0.04 eV without RPBE)", "signs": "agree"}, "mean_of_all_copies_eV": {"rev-vdW-DF2": -1.03, "r²SCAN+rVV10": -1.1, "optB88-vdW": -1.03, "RPBE": -0.58}, "in_rev-vdW-DF2": {"copies_by_their_bonds": {"N to 1 Ti": 6}, "bonds_to_the_slab_Å": {"N–Ti": "2.27"}, "to_the_nearest_other_copy_Å": "3.85", "mean_bader_charge_e": -0.03, "work_function_eV": 2.25, "moment_of_the_cell_μB": {"clean": 2.07, "with_it": 2.01}, "largest_move_of_a_slab_atom_Å": 0.14, "the_last_copy's_wavenumbers_cm-1": "107 114 165 295 463 488 1051 1566 1568 3307 3428 3453", "structure_Å": "N -1.93 8.53 2.18; N 4.52 4.81 2.18; N 10.97 1.09 2.18; N 1.92 8.53 2.18; N 8.37 4.81 2.18; N 1.92 1.09 2.18"}}, {"copies": 8, "per_nm²": 5.6, "each_further_copy_eV": {"rev-vdW-DF2": -0.66, "r²SCAN+rVV10": -0.67, "optB88-vdW": -0.67, "RPBE": -0.16, "range": "0.51 eV, 94% of their mean size (0.01 eV without RPBE)", "signs": "agree"}, "mean_of_all_copies_eV": {"rev-vdW-DF2": -0.94, "r²SCAN+rVV10": -0.99, "optB88-vdW": -0.94, "RPBE": -0.47}, "in_rev-vdW-DF2": {"copies_by_their_bonds": {"N to 1 Ti": 8}, "bonds_to_the_slab_Å": {"N–Ti": "2.27 to 2.29"}, "to_the_nearest_other_copy_Å": "3.74 to 3.87", "mean_bader_charge_e": -0.08, "work_function_eV": 2.25, "moment_of_the_cell_μB": {"clean": 2.07, "with_it": 2.13}, "largest_move_of_a_slab_atom_Å": 0.14, "the_last_copy's_wavenumbers_cm-1": "111 115 134 278 425 453 1047 1550 1553 3270 3386 3412", "structure_Å": "N 11.03 1.02 2.20; N 1.87 0.97 2.19; N 1.98 8.56 2.17; N -1.97 8.54 2.17; N 8.33 4.93 2.17; N 4.56 4.86 2.17; N 6.48 1.54 2.19; N 0.03 5.23 2.16"}}, {"copies": 9, "per_nm²": 6.3, "each_further_copy_eV": {"rev-vdW-DF2": -0.68, "r²SCAN+rVV10": -0.7, "optB88-vdW": -0.71, "RPBE": -0.16, "range": "0.55 eV, 98% of their mean size (0.03 eV without RPBE)", "signs": "agree"}, "mean_of_all_copies_eV": {"rev-vdW-DF2": -0.91, "r²SCAN+rVV10": -0.96, "optB88-vdW": -0.92, "RPBE": -0.44}, "in_rev-vdW-DF2": {"copies_by_their_bonds": {"N to 1 Ti": 9}, "bonds_to_the_slab_Å": {"N–Ti": "2.29"}, "to_the_nearest_other_copy_Å": "3.81", "mean_bader_charge_e": -0.1, "work_function_eV": 2.27, "moment_of_the_cell_μB": {"clean": 2.07, "with_it": 2.09}, "largest_move_of_a_slab_atom_Å": 0.12, "the_last_copy's_wavenumbers_cm-1": "117 123 139 279 430 457 1054 1553 1558 3269 3383 3411", "structure_Å": "N 6.46 8.97 2.18; N 6.46 1.52 2.18; N 0.01 5.25 2.18; N 1.90 8.55 2.18; N 1.90 1.11 2.18; N 8.35 4.83 2.18; N -1.91 8.54 2.18; N 10.98 1.09 2.18; N 4.53 4.81 2.18"}}, {"copies": 10, "per_nm²": 6.9, "each_further_copy_eV": {"rev-vdW-DF2": 0.39, "r²SCAN+rVV10": 0.33, "optB88-vdW": 0.39, "RPBE": 1.16, "range": "0.83 eV, 146% of their mean size (0.06 eV without RPBE)", "signs": "agree"}, "mean_of_all_copies_eV": {"rev-vdW-DF2": -0.78, "r²SCAN+rVV10": -0.83, "optB88-vdW": -0.79, "RPBE": -0.28}, "in_rev-vdW-DF2": {"copies_by_their_bonds": {"N to 1 Ti": 10}, "bonds_to_the_slab_Å": {"N–Ti": "2.29 to 2.47"}, "to_the_nearest_other_copy_Å": "2.72 to 3.78", "mean_bader_charge_e": -0.1, "work_function_eV": 2.24, "moment_of_the_cell_μB": {"clean": 2.07, "with_it": 1.14}, "largest_move_of_a_slab_atom_Å": 0.27, "the_last_copy's_wavenumbers_cm-1": "89 101 221 237 436 507 1077 1538 1560 3241 3353 3379", "structure_Å": "N 6.55 1.56 2.17; N 2.42 1.14 2.21; N 0.05 5.28 2.18; N 1.87 8.58 2.18; N 10.53 1.91 2.24; N -1.91 8.53 2.19; N 12.58 0.17 1.81; N 4.49 4.75 2.16; N 8.25 4.86 2.18; N 6.40 8.48 2.21"}}], "denser_layers": "With 11 copies PET-MAD's relaxations left no such layer: a copy rose out of contact with the slab (32 starts). DFT didn't try that count. Beyond 9 in the cell further copies are unbound against NH3(g) in every method, so those rows are forced packings. A real layer may saturate well before that.", "whether_the_methods_agree_on_further_copies": {"margin_eV": 0.05, "on_each_member's_sign": {"agree": 6, "disagree": 0}, "on_each_pair's_order": {"agree": 14, "disagree": 0, "too_close_to_tell": 1}}, "at_equilibrium": {"about": "Which of these counts, or none, has the lowest free energy under 10 Pa of NH3 as an ideal gas. Every copy is given the last one's harmonic vibrations, or the nearest row's where that copy isn't bound as most are, with modes under 50 cm⁻¹ raised to that. The entropy of their arrangement is left out, so it's rough, and it says nothing of how fast the layer forms, or of whether it reacts instead.", "°C": [200, 300, 400], "copies": {"rev-vdW-DF2": [1, 0, 0], "r²SCAN+rVV10": [4, 0, 0], "optB88-vdW": [1, 0, 0], "RPBE": [0, 0, 0]}, "the_next_lowest_in_rev-vdW-DF2": ["0, at +0.11 eV a cell", "1, at +0.11 eV a cell", "1, at +0.33 eV a cell"]}, "doubts": ["Some of these results are doubtful; see the notes after them."], "notes_on_the_results": {"doubts": ["The layer of 1 has no spin in r²SCAN+rVV10, which would make the slab a stronger magnet. Its energy includes rev-vdW-DF2's change with spin less the clean slab's, of -0.01 eV.", "The layer of 1 had the program's warning on its electronic state: unconfirmed state.", "The layer of 4 has no spin in r²SCAN+rVV10, which would make the slab a stronger magnet. Its energy includes rev-vdW-DF2's change with spin less the clean slab's, of -0.02 eV.", "The layer of 4 had the program's warning on its electronic state: unconfirmed state.", "The layer of 6 has no spin in r²SCAN+rVV10, which would make the slab a stronger magnet. Its energy includes rev-vdW-DF2's change with spin less the clean slab's, of -0.03 eV.", "The layer of 6 had the program's warning on its electronic state: unconfirmed state.", "The layer of 8 has no spin in r²SCAN+rVV10, which would make the slab a stronger magnet. Its energy includes rev-vdW-DF2's change with spin less the clean slab's, of -0.06 eV.", "The layer of 8 had the program's warning on its electronic state: unconfirmed state.", "The layer of 9 has no spin in r²SCAN+rVV10, which would make the slab a stronger magnet. Its energy includes rev-vdW-DF2's change with spin less the clean slab's, of -0.07 eV.", "The layer of 10 has no spin in r²SCAN+rVV10, which would make the slab a stronger magnet. Its energy includes rev-vdW-DF2's change with spin less the clean slab's, of -0.08 eV.", "The layer of 10 had the program's warning on its electronic state: changed order, unconfirmed state."]}, "run_times": ["a search for a fragment's layers with the learned potential PET-MAD (138 atoms): 2,564 s on 16 vCPUs (AMD EPYC).", "anneals by molecular dynamics, and relaxations with a learned potential, and not DFT, 6 runs (94 to 130 atoms): 45 to 98 s each on one shared H100.", "relaxations with a learned potential, and not DFT, 6 runs (94 to 130 atoms): 1 to 2 s each on one shared H100.", "rev-vdW-DF2 relaxation of a slab in our DFT code, 19 runs (90 to 130 atoms): 360 to 1,669 s each on 16 vCPUs (AMD EPYC, Intel Xeon).", "rev-vdW-DF2 single point on a slab in our DFT code, with a search for lower electronic states, 10 runs (90 to 130 atoms): 38 to 9,352 s each on 16 vCPUs (AMD EPYC, Intel Xeon).", "r²SCAN+rVV10 single point on a slab in our DFT code, with a search for lower electronic states, 7 runs (90 to 130 atoms): 182 to 335 s each on 16 vCPUs (AMD EPYC, Intel Xeon).", "optB88-vdW single point on a slab in our DFT code, with a search for lower electronic states, 2 runs (90 to 94 atoms): 889 to 1,142 s each on 16 vCPUs (AMD EPYC).", "RPBE single point on a slab in our DFT code, with a search for lower electronic states, 2 runs (90 to 94 atoms): 787 to 1,175 s each on 16 vCPUs (AMD EPYC).", "rev-vdW-DF2 force constants of an adsorbate by finite differences in our DFT code, 6 runs (94 to 130 atoms): 1,147 to 2,579 s each on 16 vCPUs (AMD EPYC, Intel Xeon).", "rev-vdW-DF2 single point on a slab in our DFT code, with a search for lower electronic states, 5 runs (106 to 130 atoms): 768 to 2,379 s each on 32 vCPUs (AMD EPYC).", "optB88-vdW single point on a slab in our DFT code, with a search for lower electronic states, 5 runs (106 to 130 atoms): 478 to 926 s each on 32 vCPUs (AMD EPYC).", "RPBE single point on a slab in our DFT code, with a search for lower electronic states, 5 runs (106 to 130 atoms): 504 to 1,216 s each on 32 vCPUs (AMD EPYC, Intel Xeon)."]}